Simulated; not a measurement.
{"film": "amorphous HfSiO₄", "guest": "Co", "charge": "+2", "method": "Plane-wave PAW DFT in our DFT code, at Γ, in fixed periodic cells with one added atom of the guest. Many starts were proposed by a learned potential, and r²SCAN found every structure here, with a cutoff of 330 eV, coarse grids and a held total spin. Energies are single points at those structures, with a free spin and the program's search for lower electronic states, in r²SCAN, r²SCAN+rVV10 and PBEsol at 570 eV, and in HSE06 and DD-PBE0 at 510 eV. (The cutoffs are smooth, and the program's warnings quote their upper ends, 10% higher.) Another method may prefer another site, spin or path than r²SCAN's. DD-PBE0 is PBE0 with 1/ε∞ of exact exchange, here 0.33. A full shell with a wide gap was tested for a magnetic state only in r²SCAN. There is no spin–orbit coupling, and no thermal or zero-point term. A cell's highest filled and lowest empty Kohn–Sham levels are given where they lie at the guest, shifted for its images, which can put them outside the gap.", "cells": "The film is modelled by 6 periodic cells, with no surface, which were chosen from 8 for a low energy, a wide gap and few dangling bonds. First the learned potential PET-MAD-S 1.6 quenched them from the melt at a median rate of about 70 K/ps, with springs to keep hot anions from pairing. r²SCAN, in an earlier build of our DFT code, then aged each by keeping whichever of over 100 local disturbances lowered it, and r²SCAN+rVV10 relaxed it to zero stress. This record uses 3 of them.", "check_against_measurements": "This film and charge haven't been checked. In the method's main check, which it missed, singly charged ions' barriers in SiO₂ and As₂Se₃ were about a quarter too low. Six looser comparisons were from 56% too low to 31% too high, and four disputed or doubtful measurements were missed by factors of 2 to 9.", "known_errors": "Cells' barriers scatter by a median 21% of their mean. A missed chain leaves a barrier too high, and a missed site too low. Searched twice as hard from another seed, 11 barriers under 2.8 eV moved by a mean of 7% (37% at worst). Higher ones are usually too high: 11 moved by a mean of 12% (39% at worst), mostly downwards. The RPA, at r²SCAN's structures, differed from 113 full shells' barriers by a mean of 4%, and VASP's r²SCAN from 14 barriers by 1%. In cells four times as large, 9 barriers at charge +1 moved by a mean of 1.4%, and 3 other saddles weren't found again. Real films have rarer and deeper traps, and other defects, than a few small cells do.", "film_alone": {"atoms_in_a_cell": {"Hf": 18, "O": 72, "Si": 18}, "density_g_per_cm3": 5.52, "r²SCAN_permittivity_at_Γ_as_a_median_of_three_cells": {"static": 8.7, "optical": 3.03}, "gap_at_Γ_eV": {"r²SCAN": 4.81, "r²SCAN+rVV10": 4.77, "PBEsol": 4.25, "HSE06": 5.96, "DD-PBE0": 7.52}}, "definitions": "A cell's barrier is the highest top on the lowest chain of hops found that takes the guest from its lowest site to a site at least 10 Å away, and counts from the lowest site. The search, in r²SCAN, pulled the guest from the low sites in many directions, ran elastic bands between some of them, converged the saddles that mattered, and relaxed to both sides of each. The other methods were run only at the first site and r²SCAN's one or two highest tops, so they can miss their own highest. It's that atom's own barrier, with no field and no other defect. The charge is the whole cell's, and the barrier has no correction for its images. The film's strain energy is that of its atoms as they stand, with the guest taken away, over the untouched film. Its lasting change compares the last site with the first, each emptied and relaxed. Two of the film's atoms count as bonded up to 0.33 Å over their covalent radii's sum, unless both are Si, Ge, B or P and they share two or more N, O or C neighbours. A bond is listed as broken or made only if their distance also changes by over 0.5 Å, and a metal's contacts with metals, Si or Ge aren't listed.", "this_charge's_mean_energy_over_the_stablest_at_mid-gap_eV": {"r²SCAN": 0.0, "HSE06": 0.0}, "mean_barrier_eV": {"r²SCAN": 1.72, "r²SCAN+rVV10": 1.73, "PBEsol": 1.68, "HSE06": 1.73, "DD-PBE0": 1.78}, "methods_spread_percent_of_r²SCAN's": 6, "methods_agree_on_the_cells'_order": true, "rates": {"about": "log₁₀ of the rate a second of such a move, from each method's mean barrier, with an assumed prefactor of 10¹³ a second, no field, and the film and the charge unchanged. An error of 0.2 eV is 1.5 powers of ten at 400 °C.", "100 °C": {"r²SCAN": -10.2, "r²SCAN+rVV10": -10.4, "PBEsol": -9.7, "HSE06": -10.4, "DD-PBE0": -11.0, "r²SCAN's_slowest_and_fastest_cells": [-16.3, -4.9]}, "400 °C": {"r²SCAN": 0.1, "r²SCAN+rVV10": 0.0, "PBEsol": 0.4, "HSE06": 0.0, "DD-PBE0": -0.3, "r²SCAN's_slowest_and_fastest_cells": [-3.3, 3.1]}}, "by_cell": {"cell 1": {"search": "286 pulls and 13 bands met 128 sites and 28 converged saddles, in 10,252 force calls, of which the last 4,286 gained little or nothing.", "barrier_eV": {"r²SCAN": 2.17, "r²SCAN+rVV10": 2.2, "PBEsol": 2.11, "HSE06": 2.2, "DD-PBE0": 2.28}, "r²SCAN": {"lowest_site": {"film's_bonds_changed": {"broken": {"Hf–O": 2}, "made": {"Hf–O": 3}}, "neighbours_Å": "O 1.93, O 1.96, O 2.14, O 2.28", "guest's_Bader_charge_e": 1.41, "cell's_moment_μB": 3.0, "guest's_Hirshfeld_moment_μB": 2.71, "highest_filled_level": {"over_the_film's_valence_edge_eV": -0.11, "share_on_the_guest": 0.74}, "lowest_empty_level": {"over_the_film's_valence_edge_eV": 2.06, "share_on_the_guest": 0.91}, "film's_strain_energy_eV": 1.86, "atoms_within_3.6_Å_of_the_guest_xyz": "O 1.35 -1.35 -0.32; O 0.29 1.82 -0.67; O -0.27 0.34 2.09; O -0.68 -0.56 -2.10; Si 2.75 -0.65 -1.08; O 2.17 0.50 -2.12; Si -0.28 3.17 0.06; Si -1.34 1.64 2.46; Si -2.01 0.36 -2.57; O -3.00 0.31 -1.31; Si 0.97 -0.16 3.14; O -0.40 -2.88 1.54; O -0.69 2.83 1.58; O 3.32 -0.12 0.43; O 1.89 -1.36 2.48; Hf 1.53 -2.94 1.05; Hf 0.81 1.94 -2.79; O -1.36 1.82 -2.69"}, "highest_top": {"distance_from_the_lowest_site_Å": 7.6, "film's_bonds_changed_since_then": {"broken": {"Hf–O": 3, "Si–O": 1}, "made": {"Hf–O": 2}}, "neighbours_Å": "O 1.91, O 1.96, O 2.38", "guest's_Bader_charge_e": 1.39, "cell's_moment_μB": 3.0, "guest's_Hirshfeld_moment_μB": 2.7, "highest_filled_level": {"over_the_film's_valence_edge_eV": -0.52, "share_on_the_guest": 0.35}, "lowest_empty_level": {"over_the_film's_valence_edge_eV": 1.31, "share_on_the_guest": 0.9}, "film's_strain_energy_eV": 2.58, "atoms_within_3.6_Å_of_the_guest_xyz": "O -1.80 -0.45 0.44; O -0.36 1.46 1.26; O 0.14 -1.95 1.36; Si 0.93 2.45 1.08; O 2.18 1.43 1.39; O 0.19 0.85 -2.84; Hf -1.43 -0.79 2.56; Si -2.99 0.27 -0.46; O 0.78 3.02 -0.41; O -0.97 -2.89 -0.85; Si -0.91 -3.13 0.78; O -2.90 1.80 0.02; O -2.74 0.03 -2.04"}, "hops": [{"top_eV": 0.99, "neighbours_at_the_top_Å": "O 1.92, O 1.99, O 2.15, O 2.49", "next_site_eV": 0.14, "neighbours_there_Å": "O 1.98, O 1.99, O 2.09, O 2.13", "guest_moves_Å": 5.6, "film's_largest_move_Å": 0.3, "lesser_sites_passed": 8}, {"top_eV": 0.77, "neighbours_at_the_top_Å": "O 1.92, O 1.94, O 2.17, O 2.24", "next_site_eV": 0.43, "neighbours_there_Å": "O 1.97, O 2.00, O 2.09, O 2.15, O 2.46", "guest_moves_Å": 2.0, "film's_largest_move_Å": 0.4}, {"top_eV": 1.37, "neighbours_at_the_top_Å": "O 2.01, O 2.06, O 2.36, O 2.37", "next_site_eV": 1.02, "neighbours_there_Å": "O 1.91, O 2.00, O 2.08, O 2.19", "guest_moves_Å": 2.9, "film's_largest_move_Å": 0.4, "lesser_sites_passed": 1}, {"top_eV": 1.94, "neighbours_at_the_top_Å": "O 1.83, O 1.85", "next_site_eV": 0.7, "neighbours_there_Å": "O 2.04, O 2.07, O 2.15, O 2.23, O 2.27, O 2.50", "guest_moves_Å": 2.6, "film's_largest_move_Å": 0.4}, {"top_eV": 2.17, "neighbours_at_the_top_Å": "O 1.91, O 1.96, O 2.38", "next_site_eV": 0.98, "neighbours_there_Å": "O 1.93, O 2.01, O 2.08, O 2.10", "guest_moves_Å": 2.8, "film's_largest_move_Å": 1.0, "lesser_sites_passed": 6}, {"top_eV": 2.16, "neighbours_at_the_top_Å": "O 2.05, O 2.11, O 2.11, O 2.17, O 2.34", "next_site_eV": 1.79, "neighbours_there_Å": "O 1.99, O 2.02, O 2.07, O 2.09", "guest_moves_Å": 2.9, "film's_largest_move_Å": 0.5, "lesser_sites_passed": 3}], "film's_bonds_changed_at_the_end": {"broken": {"Hf–O": 3}, "made": {"Hf–O": 2}}, "lasting_change_in_the_film_eV": 0.0}}, "cell 2": {"search": "254 pulls and 7 bands met 82 sites and 29 converged saddles, in 8,087 force calls, of which the last 3,796 gained little or nothing.", "barrier_eV": {"r²SCAN": 1.32, "r²SCAN+rVV10": 1.33, "PBEsol": 1.32, "HSE06": 1.34, "DD-PBE0": 1.38}, "r²SCAN": {"lowest_site": {"film's_bonds_changed": {"broken": {"Hf–O": 3}, "made": {"Hf–O": 2}}, "neighbours_Å": "O 2.01, O 2.04, O 2.10, O 2.37", "guest's_Bader_charge_e": 1.41, "cell's_moment_μB": 3.0, "guest's_Hirshfeld_moment_μB": 2.72, "highest_filled_level": {"over_the_film's_valence_edge_eV": -0.16, "share_on_the_guest": 0.82}, "lowest_empty_level": {"over_the_film's_valence_edge_eV": 2.15, "share_on_the_guest": 0.9}, "film's_strain_energy_eV": 2.79, "atoms_within_3.6_Å_of_the_guest_xyz": "O -1.66 -0.67 0.92; O -1.21 1.46 -0.73; O 1.62 0.93 -0.95; O 1.48 -1.22 1.39; O -0.24 0.08 -2.69; Si -1.47 1.15 -2.32; O -1.35 -2.35 -1.47; Hf -3.01 0.94 0.17; Si 2.80 1.71 -0.09; O 3.10 0.82 1.24; Si 0.99 -2.71 1.90; Si 3.07 -0.73 1.62"}, "highest_top": {"distance_from_the_lowest_site_Å": 7.9, "film's_bonds_changed_since_then": {"broken": {"Hf–O": 4}, "made": {"Hf–O": 3}}, "neighbours_Å": "O 1.90, O 2.03, O 2.06", "guest's_Bader_charge_e": 1.39, "cell's_moment_μB": 3.0, "guest's_Hirshfeld_moment_μB": 2.7, "lowest_empty_level": {"over_the_film's_valence_edge_eV": 1.48, "share_on_the_guest": 0.87}, "film's_strain_energy_eV": 2.43, "atoms_within_3.6_Å_of_the_guest_xyz": "O 0.59 0.56 1.72; O 1.72 -0.20 -1.07; O -0.35 -1.73 -1.08; Si 1.18 -1.57 -1.76; O -0.51 0.73 -2.50; O 1.64 -1.78 1.37; Si -0.43 1.36 2.72; O -1.94 0.78 2.46; Hf 2.71 -0.02 1.76; O -1.46 2.89 -0.04; O 2.85 1.55 0.46; Hf -1.51 -1.07 -2.84"}, "hops": [{"top_eV": 1.14, "neighbours_at_the_top_Å": "O 1.94, O 2.08, O 2.11", "next_site_eV": 0.04, "neighbours_there_Å": "O 1.92, O 2.00, O 2.02, O 2.15", "guest_moves_Å": 3.3, "film's_largest_move_Å": 0.7, "lesser_sites_passed": 1}, {"top_eV": 0.5, "top_is": "the highest point of a pull or a band, as no saddle converged", "neighbours_at_the_top_Å": "O 1.98, O 1.99, O 2.00, O 2.44, O 2.48", "next_site_eV": 0.1, "neighbours_there_Å": "O 1.96, O 1.99, O 2.08, O 2.19", "guest_moves_Å": 2.4, "film's_largest_move_Å": 0.4}, {"top_eV": 1.08, "top_is": "the highest point of a pull or a band, as no saddle converged", "neighbours_at_the_top_Å": "O 1.89, O 1.92, O 2.15, O 2.29", "next_site_eV": 0.83, "neighbours_there_Å": "O 2.00, O 2.05, O 2.07, O 2.17, O 2.39", "guest_moves_Å": 2.4, "film's_largest_move_Å": 0.6}, {"top_eV": 1.27, "neighbours_at_the_top_Å": "O 1.95, O 2.10, O 2.10, O 2.27, Hf 2.64", "next_site_eV": 0.29, "neighbours_there_Å": "O 2.02, O 2.06, O 2.12, O 2.25, O 2.31", "guest_moves_Å": 3.5, "film's_largest_move_Å": 1.0, "lesser_sites_passed": 1}, {"top_eV": 1.32, "neighbours_at_the_top_Å": "O 1.90, O 2.03, O 2.06", "next_site_eV": 0.35, "neighbours_there_Å": "O 1.99, O 2.00, O 2.07, O 2.21", "guest_moves_Å": 3.9, "film's_largest_move_Å": 0.8, "lesser_sites_passed": 1}, {"top_eV": 1.29, "neighbours_at_the_top_Å": "O 2.03, O 2.13, O 2.14, O 2.22", "next_site_eV": 0.88, "neighbours_there_Å": "O 1.91, O 2.03, O 2.07, O 2.19, O 2.50", "guest_moves_Å": 2.7, "film's_largest_move_Å": 0.6, "lesser_sites_passed": 2}], "film's_bonds_changed_at_the_end": {"broken": {"Hf–O": 2}, "made": {"Hf–O": 2}}, "lasting_change_in_the_film_eV": 0.0}}, "cell 3": {"search": "268 pulls and 8 bands met 85 sites and 21 converged saddles, in 7,923 force calls, of which the last 4,025 gained little or nothing.", "barrier_eV": {"r²SCAN": 1.66, "r²SCAN+rVV10": 1.67, "PBEsol": 1.61, "HSE06": 1.65, "DD-PBE0": 1.69}, "r²SCAN": {"lowest_site": {"film's_bonds_changed": "none", "neighbours_Å": "O 2.00, O 2.04, O 2.05, O 2.06", "guest's_Bader_charge_e": 1.37, "cell's_moment_μB": 3.0, "guest's_Hirshfeld_moment_μB": 2.67, "highest_filled_level": {"over_the_film's_valence_edge_eV": 0.17, "share_on_the_guest": 0.84}, "lowest_empty_level": {"over_the_film's_valence_edge_eV": 2.33, "share_on_the_guest": 0.9}, "film's_strain_energy_eV": 2.28, "atoms_within_3.6_Å_of_the_guest_xyz": "O -0.36 1.23 -1.53; O -1.59 -1.27 -0.14; O 0.78 -1.36 -1.32; O 1.06 1.59 0.75; O 0.39 -2.07 2.09; Hf 0.11 3.00 -0.48; Hf -0.79 -2.61 -1.57; Hf 0.26 0.21 -3.13; O -2.90 0.69 1.05; Si -3.08 -0.70 0.25; O 2.20 0.50 -2.37; Si 2.67 1.59 1.17; O 3.06 0.06 1.58; O -1.38 -1.07 -3.14"}, "highest_top": {"distance_from_the_lowest_site_Å": 8.2, "film's_bonds_changed_since_then": "none", "neighbours_Å": "O 1.91, O 2.11, O 2.12, O 2.24", "guest's_Bader_charge_e": 1.39, "cell's_moment_μB": 3.0, "guest's_Hirshfeld_moment_μB": 2.68, "highest_filled_level": {"over_the_film's_valence_edge_eV": -0.64, "share_on_the_guest": 0.77}, "lowest_empty_level": {"over_the_film's_valence_edge_eV": 1.82, "share_on_the_guest": 0.89}, "film's_strain_energy_eV": 2.28, "atoms_within_3.6_Å_of_the_guest_xyz": "O 1.39 -1.31 -0.04; O 0.13 -0.26 2.09; O -1.96 -0.04 -0.80; O -1.30 1.48 1.07; O 0.89 2.48 -0.45; Si -1.32 0.42 2.34; Si -2.27 1.51 -0.27; O 2.52 1.15 1.18; Hf 2.05 -0.83 2.16; O -1.54 2.45 -1.34; O -2.40 -0.68 2.00; O -1.10 -0.63 -3.12; O 2.72 0.14 -2.05; Si 2.36 2.46 0.23; Si -2.54 -0.64 -2.27"}, "hops": [{"top_eV": 0.82, "top_is": "the highest point of a pull or a band, as no saddle converged", "neighbours_at_the_top_Å": "O 2.03, O 2.04, O 2.15, O 2.18", "next_site_eV": 0.61, "neighbours_there_Å": "O 1.93, O 1.99, O 2.12, O 2.14", "guest_moves_Å": 1.6, "film's_largest_move_Å": 0.8}, {"top_eV": 0.79, "neighbours_at_the_top_Å": "O 1.88, O 1.92, O 1.95", "next_site_eV": 0.02, "neighbours_there_Å": "O 1.95, O 1.98, O 2.00, O 2.21", "guest_moves_Å": 2.4, "film's_largest_move_Å": 1.1, "lesser_sites_passed": 1}, {"top_eV": 0.62, "neighbours_at_the_top_Å": "O 1.86, O 1.95, O 2.06", "next_site_eV": 0.23, "neighbours_there_Å": "O 2.04, O 2.04, O 2.13, O 2.16", "guest_moves_Å": 2.2, "film's_largest_move_Å": 1.0, "lesser_sites_passed": 1}, {"top_eV": 1.66, "neighbours_at_the_top_Å": "O 1.91, O 2.11, O 2.12, O 2.24", "next_site_eV": 0.89, "neighbours_there_Å": "O 1.98, O 2.04, O 2.11, O 2.24", "guest_moves_Å": 4.9, "film's_largest_move_Å": 0.9, "lesser_sites_passed": 3}, {"top_eV": 1.31, "neighbours_at_the_top_Å": "O 1.99, O 2.01, O 2.16, O 2.40", "next_site_eV": 0.87, "neighbours_there_Å": "O 1.98, O 2.05, O 2.13, O 2.20", "guest_moves_Å": 0.5, "film's_largest_move_Å": 0.8, "lesser_sites_passed": 1}, {"top_eV": 1.49, "top_is": "the highest point of a pull or a band, as no saddle converged", "neighbours_at_the_top_Å": "O 1.90, O 2.14, O 2.15, O 2.25, O 2.46", "next_site_eV": 0.68, "neighbours_there_Å": "O 1.97, O 2.06, O 2.08, O 2.26, O 2.30, O 2.42", "guest_moves_Å": 2.9, "film's_largest_move_Å": 0.8, "lesser_sites_passed": 1}], "film's_bonds_changed_at_the_end": {"broken": {"Hf–O": 2}}, "lasting_change_in_the_film_eV": 0.0}}}, "run_times": ["further relaxations at one charge, in r²SCAN at the searches' cutoff, in our DFT code, 3 runs (109 atoms): 3,006 to 6,836 s each on 16 vCPUs (AMD EPYC, AMD EPYC 9755, Intel Xeon).", "a stretch of the search for hops, in r²SCAN at the searches' cutoff, in our DFT code, 7 runs (109 atoms): 7,721 to 9,990 s each on 16 vCPUs (AMD EPYC, AMD EPYC 9755, Intel Xeon).", "a stretch of the search for hops, in r²SCAN at the searches' cutoff, in our DFT code, 3 runs (109 atoms): 2,031 to 3,609 s each on one H100.", "bands that could complete a lower chain, in r²SCAN at the searches' cutoff, in our DFT code, 2 runs (109 atoms): 133 to 195 s each on one H100.", "single points in r²SCAN, with the search for lower states, in our DFT code, 9 runs (108 to 109 atoms): 189 to 3,257 s each on 8 vCPUs (AMD EPYC, Intel Xeon).", "single points in r²SCAN, then r²SCAN+rVV10, then PBEsol, with the search for lower states, in our DFT code, 9 runs (109 atoms): 382 to 1,705 s each on 8 vCPUs (AMD EPYC, Intel Xeon).", "single points in HSE06, then DD-PBE0, with the search for lower states, in our DFT code, 9 runs (109 atoms): 43 to 71 s each on one H100.", "relaxations of the film with the guest taken out, in r²SCAN at the searches' cutoff, in our DFT code, 3 runs (108 atoms): 300 to 453 s each on 4 vCPUs (AMD EPYC, Intel Xeon)."]}